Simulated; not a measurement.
{"step": "cyclo[C(CHC)CCHCHCCH(O)]* → CCHCHCC(CHC)CHO*", "face": "Ru(10-15)", "about": "Part of a network of reactions for the thermal atomic layer deposition of Ru on itself. The slab was cut from the crystal at rev-vdW-DF2's lattice (a = 2.711, c = 4.276 Å), and is 7.2 Å thick, with its lowest 50% of atoms held. It has narrow (0001) terraces, between steps of both close-packed sorts. In rev-vdW-DF2's tests of this slab with Cl, CO and an adatom, a finer k-mesh than the energies' moved an energy of adsorption by up to 0.01 eV (0.6%), a wider cell (where the site was the same) by 0.01 eV (0.6%), and more held layers by 0.13 eV (7.0%), where the percentages are of those energies' mean size.", "method": "Plane-wave PAW DFT in our DFT code. rev-vdW-DF2 made the structures and vibrations, from starts that learned potentials proposed, and r²SCAN+rVV10, optB88-vdW and RPBE are single points on those structures. optB88-vdW is close kin to rev-vdW-DF2, so their agreement shows little, and RPBE has no dispersion, so it binds large fragments too weakly. A star marks what is adsorbed. Each fragment is alone in its cell on a clean face, where a film that grows is crowded and rough. Energies are electronic, with no zero-point energy unless they say so. The slab is Ru80, with its lowest 40 atoms held, in a cell of 1.35 nm² by 22.5 Å, with a dipole correction. Its k-mesh is 2×2 shifted for structures and 3×3 for energies, which are extrapolated from a Gaussian smearing of 0.2 eV. Each energy had a search for lower electronic states. rev-vdW-DF2's also tested for a magnet, and the other methods have spin only where it found one. Wavenumbers are with the slab held still, so by the reduced mass the stretch of a bond to one of its atoms is too low, by up to about half where that atom is much the lighter. Reactants and products are each at their lowest found, and apart, from runs that aren't among those timed here. Atoms count as bonded within 1.22 times the sum of their covalent radii plus 0.1 Å, and hollows of different stacking aren't told apart.", "search": "The learned potential PET-MAD began 18 scans and 40 guesses with the bonds half made, and refined the lowest, which it also tried at 24 other places. Another learned potential climbed from 32 copies of the lowest tops. DFT tried 3 of the lowest paths, and a lower one may exist. Moves between sites and conformers are taken to be faster than the step. One calculator jumped between all these structures, which is the likely cause of any warning on its trajectory's energy.", "known_errors": ["Against 15 barriers of small molecules on Ru, Rh, Ir and NiAl, derived from measurements (three are those of functionals that match molecular beams, one of them RPBE), the mean absolute error was 0.41 eV (46% of the mean size) in rev-vdW-DF2, 0.50 (55%) in r²SCAN+rVV10, 0.35 (39%) in optB88-vdW and 0.16 (18%) in RPBE. On average rev-vdW-DF2 put the 7 from the gas 0.56 eV (77%) too low, the 5 splittings on the surface 0.29 eV (31%) too low and the 3 recombinations 0.28 eV (22%) too high. In rev-vdW-DF2, 29 differences between them of over 0.2 eV (0.87 on average) were 58% off, and 86% had the right sign. So rev-vdW-DF2 missed our pass mark (0.2 eV and 25%, with differences under 50% off and 85% right in sign). RPBE met it. Trends between faces are barely tested. No measured case had a halogen, a precursor or a large ligand, or was on Mo or a silicide.", "A random 162 steps were searched again on PET-MAD alone, about three times as hard and from another seed. In rev-vdW-DF2 its top was over 0.1 eV lower (about 14% of a typical barrier) in 24, and that much higher in 11. Only 10 of the lower ones were converged saddles that lead to the products, and those were at most 0.5 eV lower.", "As a test of the program alone, VASP made r²SCAN+rVV10 single points on the same structures for 1099 steps of smaller fragments without spin. Its barriers differed from our DFT code's by a mean 0.004 eV (0.6% of their mean size), and by at most 0.03."], "outcome": "The top is a saddle that was converged on DFT's forces, with a negative curvature along its mode. DFT relaxations from its two sides gave the structures before and after it. Those could stop at 0.05 eV/Å, so either may be a shelf and no true minimum.", "top_above_the_reactants_eV": {"rev-vdW-DF2": 1.07, "r²SCAN+rVV10": 1.21, "optB88-vdW": 1.09, "RPBE": 0.78, "range": "0.43 eV, 41% of their mean size (0.14 eV without RPBE)"}, "reaction_energy_eV": {"rev-vdW-DF2": -0.67, "r²SCAN+rVV10": -0.66, "optB88-vdW": -0.57, "RPBE": -0.78, "range": "0.21 eV, 31% of their mean size (0.10 eV without RPBE)", "signs": "agree"}, "rates": {"about": "By transition-state theory, at kT/h over the highest in free energy of the top and the two sides, with no tunnelling, diffusion or count of equivalent paths. Where two fragments meet, a constant is per site, and is to be multiplied by both coverages. The adsorbate's atoms vibrate harmonically on a rigid slab, with imaginary modes and those under 50 cm⁻¹ raised to that, which understates the entropy of what is loosely bound.", "°C": [200, 300, 400], "forward": {"rev-vdW-DF2_zero_point_change_to_the_top_eV": -0.09, "rev-vdW-DF2_prefactor_over_the_top_at_300_°C_per_s": "1.6e+13", "log10_rate_constant_per_s": {"rev-vdW-DF2": [2.6, 4.5, 5.9], "r²SCAN+rVV10": [1.1, 3.3, 4.8], "optB88-vdW": [2.4, 4.3, 5.7], "RPBE": [5.8, 7.1, 8.1], "range": [4.7, 3.8, 3.3], "range_without_RPBE": [1.5, 1.2, 1.1]}}, "backward": {"rev-vdW-DF2_zero_point_change_to_the_top_eV": 0.02, "rev-vdW-DF2_prefactor_over_the_top_at_300_°C_per_s": "3.4e+12", "log10_rate_constant_per_s": {"rev-vdW-DF2": [-6.2, -2.9, -0.7], "r²SCAN+rVV10": [-7.6, -4.1, -1.7], "optB88-vdW": [-5.4, -2.3, -0.1], "RPBE": [-4.2, -1.3, 0.7], "range": [3.4, 2.8, 2.4], "range_without_RPBE": [2.2, 1.8, 1.6]}}}, "in_rev-vdW-DF2": {"apart": {"cyclo[C(CHC)CCHCHCCH(O)]*": "C to 3 Ru; C to 1 Ru (×4); C to 2 Ru (×2); O to 2 Ru", "CCHCHCC(CHC)CHO*": "C to 3 Ru (×2); C to 1 Ru (×5); C to 4 Ru; O to 1 Ru"}, "along_the_path": {"before": {"eV_against_the_top_on_the_structures_mesh": -0.36, "parting_C10–C11_Å": 1.56, "bonded": "C to 3 Ru (×2); C to 1 Ru (×4); C to 2 Ru; O to 1 Ru"}, "top": {"eV_against_the_top_on_the_structures_mesh": 0.0, "parting_C10–C11_Å": 1.97, "bonded": "C to 3 Ru (×3); C to 1 Ru (×4); O to 1 Ru"}, "after": {"eV_against_the_top_on_the_structures_mesh": -0.51, "parting_C10–C11_Å": 2.72, "bonded": "C to 3 Ru (×2); C to 1 Ru (×4); C to 2 Ru; O to 1 Ru"}}, "at_the_top": {"bonds_to_the_slab_Å": {"C1–Ru(s)": [1.99, 2.05, 2.12], "C2–Ru(s)": [2.22], "C4–Ru(s)": [2.23], "C5–Ru(s)": [2.11, 2.13, 2.49], "C6–Ru(s)": [2.18], "C8–Ru(s)": [2.19], "C10–Ru(s)": [2.05, 2.11, 2.32], "O13–Ru(s)": [2.02]}, "own_bonds_Å": {"C1–C2": 1.43, "C2–C4": 1.47, "C4–C5": 1.47, "C5–C6": 1.48, "C6–C8": 1.49, "C8–C10": 1.47, "C4–C11": 1.51, "C11–O13": 1.32}, "bader_charge_e": -1.76, "bader_charges_e": {"C1": -0.47, "C2": -0.09, "C4": -0.07, "C5": -0.28, "C6": -0.13, "C8": -0.12, "C10": -0.43, "C11": 0.7, "O13": -1.09}, "work_function_eV": {"clean": 4.87, "with_it": 4.59}, "d_band_centre_of_the_bonded_atoms_when_clean_eV": -1.44, "largest_move_of_a_slab_atom_Å": 0.18, "wavenumbers_cm-1": "500i 143 193 213 288 299 370 374 397 420 443 454 473 513 540 544 596 660 727 766 767 804 834 908 933 999 1039 1092 1154 1181 1198 1210 1256 1295 1299 2908 2987 3007 3049", "structure_Å": "C1 0.00 0.00 1.07; C2 1.29 0.54 1.39; H3 2.11 -0.03 1.82; C4 1.32 2.01 1.37; C5 0.00 2.63 1.31; C6 -0.23 4.04 1.69; H7 -0.79 4.27 2.61; C8 0.89 4.93 1.30; H9 1.19 5.76 1.94; C10 1.88 4.25 0.44; C11 2.55 2.84 1.65; H12 2.54 3.42 2.59; O13 3.76 2.38 1.36; Ru(s) 1.01 0.14 -0.78; Ru(s) -1.23 1.35 0.13; Ru(s) -0.96 -1.40 0.04; Ru(s) 0.78 2.80 -0.64; Ru(s) -1.60 4.01 0.00; Ru(s) 0.38 5.57 -0.73; Ru(s) 2.73 4.46 -1.41; Ru(s) 5.14 2.02 -0.07"}}, "run_times": ["a search for a fragment's poses with the learned potential PET-MAD (93 atoms): 585 s on 16 vCPUs (AMD EPYC).", "a search for a step's saddles with the learned potential PET-MAD (93 atoms): 1,421 s on 16 vCPUs (Intel Xeon).", "rev-vdW-DF2 search for a saddle and its ends in our DFT code, with the learned potential PET-MAD choosing the steps, 2 runs (93 atoms): 491 to 862 s each on 16 vCPUs (AMD EPYC, Intel Xeon).", "rev-vdW-DF2 relaxation of a slab in our DFT code (80 atoms): 45 s on 16 vCPUs (AMD EPYC).", "rev-vdW-DF2 single point on a slab in our DFT code, with a search for lower electronic states, 3 runs (80 to 93 atoms): 29 to 481 s each on 16 vCPUs (AMD EPYC).", "r²SCAN+rVV10 single point on a slab in our DFT code, with a search for lower electronic states, 2 runs (80 to 93 atoms): 156 to 238 s each on 16 vCPUs (AMD EPYC).", "optB88-vdW single point on a slab in our DFT code, with a search for lower electronic states, 2 runs (80 to 93 atoms): 54 to 228 s each on 16 vCPUs (AMD EPYC, Intel Xeon).", "RPBE single point on a slab in our DFT code, with a search for lower electronic states, 2 runs (80 to 93 atoms): 37 to 56 s each on 16 vCPUs (AMD EPYC).", "searches for saddles and their ends with a learned potential, and not DFT (93 atoms): 25 s on one shared H100.", "rev-vdW-DF2 force constants of an adsorbate by finite differences in our DFT code, 3 runs (93 atoms): 462 to 766 s each on 16 vCPUs (AMD EPYC, Intel Xeon)."]}